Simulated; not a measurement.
{"formula": "Ba2Au3Zn4Ge", "space_group": "P-4m2", "property": "relaxed structure and formation energy", "method": {"name": "r²SCAN", "program": "dft", "known_error": "On alloys and other crystals with few anions or none in our tests, it missed measured formation enthalpies by 0.05 eV per atom and volumes by 1.5% on average. Its competing phases and elements may have used any of our builds. Put on one zero, their energies agreed within 0.13 meV per atom in nine of ten, but about one magnetic run in fifty ended in another state."}, "notes": ["A learned potential took the relaxation's first steps, and DFT finished it. No distortion of lower symmetry was looked for, except any that an order of spins or orbitals brings, so the crystal may be unstable against one.", "The values with spin–orbit coupling rest on a further run, with no atom moved. All the others leave it out.", "The hull is built from a list of measured and predicted phases of these elements, in the same method. Most of those were relaxed by a learned potential and then loosely by DFT, which in a few left the potential's cell as it was.", "In our tests the cohesive energies of 22 transition metals missed by 0.4 eV per atom on average, and a compound carries its elements' errors in proportion.", "The states at the Fermi level are averaged over about 0.1 eV.", "A label such as Au1 counts that element's sites, in the structure's order.", "The formation energy is relative to bcc Ba, fcc Au, hcp Zn and diamond Ge.", "Our list of phases has no other structure of this formula, so none was compared."], "structure": {"cell": {"a": 4.623, "c": 10.509}, "sites": [["Ba", "2g", 0, 0.5, 0.2449], ["Au", "1a", 0, 0, 0], ["Au", "2g", 0, 0.5, 0.6231], ["Zn", "1c", 0.5, 0.5, 0.5], ["Zn", "1d", 0, 0, 0.5], ["Zn", "2g", 0, 0.5, 0.8756], ["Ge", "1b", 0.5, 0.5, 0]], "relaxed_in": "r²SCAN", "before_relaxation": {"source": "a calculated one from the Alexandria database", "space_group": "P-4m2", "cell": {"a": 4.654, "c": 10.755}, "sites": [["Ba", "2g", 0, 0.5, 0.245], ["Au", "1a", 0, 0, 0], ["Au", "2g", 0, 0.5, 0.6254], ["Zn", "1c", 0.5, 0.5, 0.5], ["Zn", "1d", 0, 0, 0.5], ["Zn", "2g", 0, 0.5, 0.874], ["Ge", "1b", 0.5, 0.5, 0]]}}, "values": {"formation_energy_eV_per_atom": -0.493, "energy_above_hull_meV_per_atom": 47, "cohesive_energy_eV_per_atom": 2.9, "band_gap_eV": 0.0, "states_at_fermi_level_per_eV_per_atom": 0.42, "unenhanced_sommerfeld_coefficient_mJ_per_K2_per_mol_of_atoms": 0.99, "density_g_per_cm3": 8.87, "volume_Å3_per_atom": 22.46, "magnetic_order": "none", "formation_energy_with_spin_orbit_eV_per_atom": -0.5, "band_gap_with_spin_orbit_eV": 0.0, "states_at_fermi_level_with_spin_orbit_per_eV_per_atom": 0.42, "dimensions_of_bonding": 3, "is_polar": false, "nearest_neighbours_Å": {"Au–Zn": 2.65, "Zn–Ge": 2.66, "Ba–Au": 3.46}, "neighbours": {"Ba": "6 Au (2 at 3.46 and 4 at 3.55 Å), 2 Ge at 3.46 Å and 8 Zn (4 at 3.51 and 4 at 3.54 Å)", "Au1": "4 Zn at 2.66 Å, 4 Ge at 3.27 Å and 4 Ba at 3.46 Å", "Au2": "5 Zn at 2.65 Å and 4 Ba at 3.55 Å", "Zn1 and Zn2": "4 Au at 2.65 Å, 4 Zn at 3.27 Å and 4 Ba at 3.54 Å", "Zn3": "3 Au (1 at 2.65 and 2 at 2.66 Å), 2 Ge at 2.66 Å and 4 Ba at 3.51 Å", "Ge": "4 Zn at 2.66 Å, 4 Au at 3.27 Å and 4 Ba at 3.46 Å"}, "lowest_mixture_of_other_formulas": [{"formula": "Ba2Au5Zn5", "space_group": "Amm2", "share_of_atoms": 0.676, "formation_energy_eV_per_atom": -0.537, "structure_is_by_analogy": true}, {"formula": "BaZnGe", "space_group": "P6_3/mmc", "share_of_atoms": 0.135, "formation_energy_eV_per_atom": -0.596, "structure_is_from": "the Materials Project"}, {"formula": "Ba2AuGe3", "space_group": "Fmmm", "share_of_atoms": 0.11, "formation_energy_eV_per_atom": -0.731, "structure_is_from": "OQMD"}, {"formula": "BaZn13", "space_group": "Fm-3c", "share_of_atoms": 0.079, "formation_energy_eV_per_atom": -0.216, "structure_is_from": "the Materials Project"}], "energy_above_that_mixture_meV_per_atom": 47}, "notes_on_the_results": {"notes": ["No lower state came from starting with parallel spins."]}, "run_times": {"relaxation_and_ground_state": ["The learned potential PET-MAD, first guess at the structure, which DFT may not use (10 atoms): 14 s on 4 vCPUs (Intel Xeon).", "r²SCAN single point, 5 runs (10 atoms): from 14 s (144 k-points, light settings) to 27 s (384 k-points) on 4 vCPUs (AMD EPYC), summing to 1.8 min.", "r²SCAN relaxation (10 atoms, 192 k-points, 5 steps): 13 s on 16 vCPUs (AMD EPYC).", "r²SCAN single point with band energies (10 atoms, 196 k-points, bands at 121 k-points): 18 s on 16 vCPUs (AMD EPYC).", "r²SCAN single point with density of states (10 atoms, 147 k-points, 1,176-point k-mesh for the density of states): 16 s on 16 vCPUs (AMD EPYC).", "r²SCAN+SOC single point with density of states (10 atoms, 147 k-points, 1,176-point k-mesh for the density of states): 46 s on 16 vCPUs (AMD EPYC).", "Together these used 33 vCPU-minutes."]}}